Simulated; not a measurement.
{"formula": "VCoGe", "space_group": "F-43m", "property": "Pockels effect", "method": {"name": "r²SCAN perturbation theory for χ⁽²⁾, the Raman tensors, the Born charges and the vibrations at Γ, in a clamped cell at 0 K and at low optical frequency", "program": "The DFT code, with our own scripts for combining those by Veithen, Gonze and Ghosez's formula", "known_error": "In our tests on three crystals whose gaps in r²SCAN are under 1.5 eV, CdSe's r was 0.9 times the measured one, GaAs's 1.4 times, and CuCl's had the wrong sign."}, "notes": ["r is in Voigt's notation, with x, y and z along a, b and c. Symmetry gives the entries that aren't listed, and all change sign in the inverted crystal.", "Each largest value is over all polarisations of the light and directions of the field. The field's sense, which isn't given, is the one that makes r positive, and its parts' signs follow that.", "A field E changes the refractive index n by −n³rE/2.", "A direction in square brackets is a lattice vector's.", "The remaining notes are on the crystal's structure and ground state.", "In an intermetallic compound, boride, carbide or silicide of a transition metal, the gap in r²SCAN can be too wide as well as too narrow."], "structure": {"cell": {"a": 5.469}, "sites": [["V", "4a", 0, 0, 0], ["Co", "4c", 0.25, 0.25, 0.25], ["Ge", "4b", 0.5, 0.5, 0.5]], "relaxed_in": "r²SCAN", "starting_structure": "a calculated one from the Open Quantum Materials Database"}, "values": {"largest_r_pm_per_V": 2.03, "largest_n3r_pm_per_V": 253, "largest_n3r_over_the_permittivity_along_the_field_pm_per_V": 6.32, "of_the_largest_r": {"light_polarised": "along [111]", "field": "along [111]", "electrons_part_pm_per_V": 1.05, "ions_part_pm_per_V": 0.98, "clamped_permittivity_along_the_field": 40.1, "vibrations_that_give_most": [{"frequency_cm-1": 300, "part_pm_per_V": 0.69, "kinetic_energy": "66% on Co, 22% on V and 12% on Ge"}, {"frequency_cm-1": 257, "part_pm_per_V": 0.29, "kinetic_energy": "50% on V and 49% on Ge"}]}, "r_pm_per_V": {"r41": -1.76}, "electrons_parts_pm_per_V": {"r41": -0.91}, "ions_parts_pm_per_V": {"r41": -0.85}, "refractive_index": 4.994}, "ground_state": {"method": "r²SCAN", "program": "dft", "energy_above_hull_meV_per_atom": 0, "magnetic_order": "none"}, "notes_on_the_results": {"notes": ["The electrons' response keeps r²SCAN's own gap, which is about 0.9 eV on its k-mesh, though a mesh can miss the band edges. The cell is clamped, as above its acoustic resonances, so the part that a piezoelectric strain adds is left out.", "The product n³r is largest for about the same light and field as r.", "The ratio of n³r to the clamped permittivity along the field is largest for about the same light and field as r."]}, "run_times": {"this_property": ["r²SCAN DFPT Raman tensors and χ⁽²⁾ with their ground state (3 atoms, 6×6×6 k-mesh, 11×11×11 k-mesh for the density and further k-points of its own for the field's response): 20 s on 16 vCPUs (AMD EPYC).", "r²SCAN DFPT Γ-point phonons, permittivity and Born charges with their ground state (3 atoms, 7×7×7 k-mesh, further k-points of its own for the field's response): 19 s on 4 vCPUs (Intel Xeon).", "Together these used 6.6 vCPU-minutes."]}}